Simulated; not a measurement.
{"formula": "TaFeRuIr", "space_group": "Pmmm", "property": "optical response and colour of a metal", "method": {"name": "r²SCAN", "program": "dft", "known_error": "In our tests on 21 metals, its reflectance near 633 nm missed the measured one by 4 percentage points in the median, but by 19 to 28 in copper, TiN and AuAl₂, and in an earlier test by 38 in VN."}, "notes": ["The spectrum is that of independent particles, without local fields or spin–orbit coupling. The free electrons' damping isn't calculated, but taken as 0.1 eV. The transitions between bands are smeared by 0.1 eV, and their lifetimes, which would smooth peaks and dips, are left out.", "A reflectance is a flat surface's at normal incidence, and the colour is that of its mirror reflection in daylight. They and ε are means over polarisations. The film is free-standing and has that mean ε, and the sunlight is AM1.5G. The sphere is far smaller than the wavelength, and a value for a range is a mean over photon energy. The dip is the lowest clear local minimum from 390 to 750 nm, and its place is only rough.", "These are the figures of the magnetic order that is given, and can change much with that order. The plasma energy and colour can be far off if the moments are false.", "The lowest plasmon is taken as the first energy at which ε₁ rises through zero with an ε₂ under 2, or under 5 if that zero is sharp. The strongest peak of energy loss can lie far higher. Over 8 eV ε₁ often grazes zero, so the plasmon can be many eV wide, and another zero could have counted. Its energy hasn't been tested against measurement.", "The remaining notes are on the crystal's structure and ground state.", "r²SCAN puts the magnetic metals Cr, Fe and Co too low in energy beside many of their compounds, so one that has been made can seem unstable, most of all where that element is among its competing phases.", "r²SCAN can give a metal moments that are too large, or that the real one lacks, and can choose the wrong order."], "values": {"unscreened_plasma_energy_of_free_electrons_eV": 4.38, "least_unscreened_plasma_energy_over_polarisations_eV": 4.07, "polarisation_of_plasmon_and_onset": "along c", "lowest_plasmon_eV": 14.83, "interband_onset_eV": null, "reflectance_percent": {"450 nm": 59, "550 nm": 56, "633 nm": 52, "650 nm": 52}, "permittivity_at_633_nm": {"ε1": 13, "ε2": 25}, "dip_in_reflectance": {"wavelength_nm": 650, "reflectance_percent": 52}, "interband_ε2": {"0.5 eV": 61, "0.75 eV": 55, "1 eV": 42, "1.25 eV": 34, "1.5 eV": 26, "2 eV": 25, "3 eV": 29, "5 eV": 12}, "colour_CIELAB": {"L*": 79, "a*": -1, "b*": -3, "C*": 3}, "sunlight_absorbed_by_an_opaque_piece_percent": 41, "daylight_through_a_10_nm_film_percent": 14, "width_of_hyperbolic_range_eV": 0.0, "absorption_of_a_small_sphere_in_water_um2_per_um3": {"400 to 700 nm": 7.7, "700 to 1350 nm": 4.3}, "mean_interband_ε2_from_800_to_2500_nm": 43}, "structure": {"cell": {"a": 3.524, "b": 3.997, "c": 4.08}, "sites": [["Ta", "1a", 0, 0, 0], ["Fe", "1g", 0, 0.5, 0.5], ["Ru", "1f", 0.5, 0.5, 0], ["Ir", "1d", 0.5, 0, 0.5]], "relaxed_in": "r²SCAN", "starting_structure": "a calculated one from the Alexandria database"}, "ground_state": {"method": "r²SCAN", "program": "dft", "energy_above_hull_meV_per_atom": 70, "magnetic_order": "antiferromagnetic"}, "notes_on_the_results": {"notes": ["The free electrons' plasma energy is 4.38 eV (4.5 along a, 4.1 along b and 4.6 along c). The plasmon is given for light polarised along c, where the crystal conducts best. That polarisation's ε₁ first rises through zero at 1.41 eV, but with an ε₂ of 27 that is too damped to count as a plasmon. The lowest zero that is sharp, or has little loss, is the plasmon at 14.83 eV.", "Up to 8 eV, the mean ε₂ of the transitions between bands has a local peak of 33 at 2.8 eV. For light polarised along c, the ε₂ of the transitions between bands is already over 1 at 0.3 eV, the lowest energy that is looked at, so no onset is given. A clear window, in which it stays under 1 just above the plasmon, is looked for only where the plasmon lies under 5 eV.", "At 633 nm, depending on the polarisation, it reflects 55% along a, 52% along b and 50% along c, a contrast of 5 points.", "The absorption of a small sphere of it in water has no strong, clear peak between 0.5 and 5 eV, but rises to 39 μm² per μm³ by 5 eV. The sphere's plasmon needs ε₁ near −3.5 and a small ε₂.", "From 0.80 eV to 1.41 eV, ε₁ is negative for one polarisation and positive for another, and that is the widest of several such stretches. But to count as hyperbolic it has to be larger in size than ε₂ in both, and no such range is 0.05 eV wide. Within that stretch it comes nearest at 1.24 eV, where ε is 5.4 + 37i along a, −2.7 + 38i along b and −4.9 + 32i along c."]}, "run_times": {"this_property": ["r²SCAN single point with independent-particle optics (8 atoms, 800 k-points, 200-point k-mesh for the optics, 140 bands, k·p interpolation between the k-points, spin-polarised): 68 s on 16 vCPUs (AMD EPYC)."]}}